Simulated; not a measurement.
{"formula": "Fr5CuPoO2", "space_group": "P4/mmm", "property": "orbital make-up of the electronic states", "method": {"name": "r²SCAN+rVV10, with Löwdin's projections of the states", "program": "our DFT code", "known_error": "In our tests on 61 crystals, our DFT code and VASP agreed within 0.05 eV on a centre and 1 point on a share nine times in ten, but another choice of orbitals often changes a share by 10 to 60% of itself, and typically moves a centre by 0.1 eV, or by 0.3 for an early metal's d and 0.7 for a metal's p."}, "notes": ["Our DFT code projects the states on free atoms' orbitals, made orthogonal by Löwdin's method, and our own script averages over energy, so counts and shares are approximate.", "A shell's centre is the mean energy of the middle 80% of its filled states, over all its element's atoms, and its marks are the means around their 10% and 90% points. Its count includes its share of the bonds, so a formally empty shell has one too.", "What a shell has below the lowest energy that is counted, as in the 2s bands of N, O and F, is left out, so its count can be short.", "Energies are from the valence-band top, and states are counted down to −12 eV. A shell may have gaps between its marks, so its centre is a mean and needn't be a level. Weight in a distant band can pull a mark far out, and the centre too.", "The shares of the highest filled and the lowest empty state are means over any states that are degenerate with them. Those within 0.3 eV can differ, since a flatter band nearby can outweigh that state.", "These states are calculated without spin–orbit coupling, which would split Po 6p.", "The remaining notes are on the crystal's structure and ground state.", "Nearly all the compounds of Fr and Po from which the hull is built are copies of like elements' compounds, so a missing competing phase is likelier than usual.", "Without spin–orbit coupling, the gap in r²SCAN+rVV10 of a compound of Pb, Bi or Po can be far wider than the real one, as it is in PbTe and Bi₂Te₃."], "caution": "Some of these results are doubtful; see the notes after them.", "values": {"filled_shells": {"Cu 3d": {"electrons_per_atom": 9.5, "centre_eV": -2.0, "lower_mark_eV": -3.5, "upper_mark_eV": -0.3}, "Po 6p": {"electrons_per_atom": 5.2, "centre_eV": -1.63, "lower_mark_eV": -2.0, "upper_mark_eV": -1.4}, "O 2p": {"electrons_per_atom": 5.3, "centre_eV": -2.2, "lower_mark_eV": -4.3, "upper_mark_eV": -0.2}}, "shares_within_0.3_eV_of_the_valence_band_top_percent": {"O 2p": 56, "Cu 3d": 39, "the rest": 5}, "shares_within_0.3_eV_of_the_conduction_band_bottom_percent": {"Cu 3d": 7, "Po 6p": 3, "O 2p": 3, "the rest": 87}, "shares_of_the_highest_filled_state_percent": {"O 2p": 60, "Cu 3d": 35, "the rest": 4}, "shares_of_the_lowest_empty_state_percent": {"Cu 3d": 10, "O 2p": 3, "the rest": 87}}, "structure": {"cell": {"a": 6.07, "c": 9.649}, "sites": [["Fr", "1a", 0, 0, 0], ["Fr", "4i", 0, 0.5, 0.2796], ["Cu", "1b", 0, 0, 0.5], ["Po", "1c", 0.5, 0.5, 0], ["O", "2g", 0, 0, 0.3149]], "relaxed_in": "r²SCAN+rVV10", "starting_structure": "a guess, made by putting other elements into another crystal's structure, with its cell estimated from like compounds, by learned potentials and a fit to DFT's volumes"}, "ground_state": {"method": "r²SCAN+rVV10", "program": "our DFT code", "energy_above_hull_meV_per_atom": 0, "magnetic_order": "none"}, "notes_on_the_results": {"notes": ["The rest of the states lies in shells that aren't named, such as most elements' outer s, or in no orbital, as between the atoms. At the conduction-band bottom it is so large that the named shells are a poor description. Most metals' empty p shells aren't projected on, so their neighbours' counts and shares take in part of that weight."]}, "run_times": {"this_property": ["Our DFT code, r²SCAN+rVV10 single point with density of states (9 atoms, 75 k-points, 486-point k-mesh for the density of states): 16 s on 16 vCPUs (AMD EPYC)."]}}